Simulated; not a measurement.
{"formula": "VRhPt2", "space_group": "P4/mmm", "property": "orbital make-up of the electronic states", "method": {"name": "r²SCAN, with Löwdin's projections of the states", "program": "our DFT code", "known_error": "In our tests on 61 crystals, our DFT code and VASP agreed within 0.05 eV on a centre and 1 point on a share nine times in ten, but another choice of orbitals often changes a share by 10 to 60% of itself, and typically moves a centre by 0.1 eV, or by 0.3 for an early metal's d and 0.7 for a metal's p."}, "notes": ["Our DFT code projects the states on free atoms' orbitals, made orthogonal by Löwdin's method, and our own script averages over energy, so counts and shares are approximate.", "A shell's centre is the mean energy of the middle 80% of its filled states, over all its element's atoms, and its marks are the means around their 10% and 90% points. Its count includes its share of the bonds, so a formally empty shell has one too.", "Energies are from the Fermi level, and states are counted down to −12 eV, or −17 for V 3d. A shell may have gaps between its marks, so its centre is a mean and needn't be a level. Weight in a distant band can pull a mark far out, and the centre too.", "Densities of states are of both spins, and are converged to about 5%, except beside narrow peaks and in dips. Those at the Fermi level are averaged over about 0.1 eV, so beside a steep edge they take in its tail.", "The rest of the states lies in shells that aren't named, such as most elements' outer s, or in no orbital, as between the atoms. Most metals' empty p shells aren't projected on, so their neighbours' counts and shares take in part of that weight.", "These states are calculated without spin–orbit coupling, which would split Pt 5d.", "The remaining notes are on the crystal's structure and ground state.", "r²SCAN can give a metal moments that are too large, or that the real one lacks, and can choose the wrong order."], "values": {"filled_shells": {"V 3d": {"electrons_per_atom": 3.7, "centre_eV": -2.34, "lower_mark_eV": -5.6, "upper_mark_eV": -0.3}, "Rh 4d": {"electrons_per_atom": 8.3, "centre_eV": -3.02, "lower_mark_eV": -5.8, "upper_mark_eV": -0.9}, "Pt 5d": {"electrons_per_atom": 8.9, "centre_eV": -4.1, "lower_mark_eV": -6.2, "upper_mark_eV": -1.5}}, "states_at_the_fermi_level_per_eV_per_atom": 0.97, "mean_states_per_eV_per_atom_in_ranges_from_the_fermi_level": {"−1.5 to 0 eV": 0.87, "−0.3 to 0 eV": 0.91, "0 to 0.3 eV": 0.94, "0 to 1.5 eV": 1.04}, "shares_at_the_fermi_level_percent": {"V 3d": 37, "Pt 5d": 33, "Rh 4d": 27, "the rest": 4}, "states_at_the_fermi_level_per_eV_per_atom_of_its_element": {"V 3d": 1.41, "Rh 4d": 1.02, "Pt 5d": 0.64}}, "structure": {"cell": {"a": 3.829, "c": 3.911}, "sites": [["V", "1a", 0, 0, 0], ["Rh", "1c", 0.5, 0.5, 0], ["Pt", "2e", 0, 0.5, 0.5]], "relaxed_in": "r²SCAN", "starting_structure": "a calculated one from the Alexandria database"}, "ground_state": {"method": "r²SCAN", "program": "our DFT code", "energy_above_hull_meV_per_atom": 0, "magnetic_order": "ferromagnetic"}, "notes_on_the_results": {"notes": ["Within 1.5 eV of the Fermi level the density of states, per eV and atom and averaged over about 0.1 eV, is highest (1.39) at +1.15 eV. Within 1.5 eV of the Fermi level it is lowest (0.66) at −0.65 eV."]}, "run_times": {"this_property": ["Our DFT code, r²SCAN single point with density of states (4 atoms, 9×9×9 k-mesh, 17×17×17 k-mesh for the density of states, spin-polarised): 47 s on 4 vCPUs (AMD EPYC)."]}}